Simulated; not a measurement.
{"formula": "La2ZrIr4Ga3", "space_group": "P-4m2", "property": "Bader charges", "method": {"name": "r²SCAN, with Bader's analysis of the density", "program": "our DFT code", "known_error": "In our tests on over 100 crystals, our DFT code's and VASP's mean charges of an element differed by 0.01 e in the median, and by about 0.3 e at most, in perchlorates, where our DFT code's match a calculation with all the electrons."}, "notes": ["Sites are numbered by element in the order of the structure's list, and are given only where an element's atoms differ by 0.05 e or more.", "A Bader charge is not an oxidation state: in a salt it's usually smaller, and in an alloy it also counts how the atoms share the space.", "Our own script averages the atoms' charges, and gives any maximum of the density on a bond between two like atoms of a non-metal or metalloid to those atoms.", "Electrons between the atoms, as in an electride, count as an atom's unless the density has a maximum there.", "The values leave out spin–orbit coupling."], "structure": {"cell": {"a": 4.258, "c": 10.892}, "sites": [["La", "2g", 0, 0.5, 0.2727], ["Zr", "1a", 0, 0, 0], ["Ir", "1c", 0.5, 0.5, 0.5], ["Ir", "1d", 0, 0, 0.5], ["Ir", "2g", 0, 0.5, 0.8538], ["Ga", "1b", 0.5, 0.5, 0], ["Ga", "2g", 0, 0.5, 0.6186]], "relaxed_in": "r²SCAN", "starting_structure": "a calculated one from the Alexandria database"}, "values": {"mean_charges_e": {"La": 1.62, "Zr": 1.57, "Ir": -1.42, "Ga": 0.29}, "charges_of_unlike_sites_e": {"Ir1": -1.03, "Ir2": -1.04, "Ir3": -1.8, "Ga1": 0.18, "Ga2": 0.34}, "mean_basin_volumes_Å3": {"La": 21.0, "Zr": 14.5, "Ir": 24.6, "Ga": 14.2}}, "ground_state": {"method": "r²SCAN", "program": "our DFT code", "energy_above_hull_meV_per_atom": 9, "magnetic_order": "none"}, "run_times": {"this_property": ["Our DFT code, r²SCAN single point with Bader charges (10 atoms, 432 k-points): 43 s on 4 vCPUs (AMD EPYC)."]}}